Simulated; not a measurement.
{"formula": "Ge3TeSe2", "space_group": "P3m1", "property": "surface energy and band edges", "of": {"face": "(0 0 0 1)", "terminations": ["Ge, with Se at 1.29 Å, Ge at 3.34 Å and Se at 4.65 Å beneath it as cut", "Te, with Ge at 1.54 Å beneath it as cut"]}, "method": {"name": "r²SCAN+rVV10 on a slab", "program": "dft"}, "notes": ["The cut breaks 21.6 Ge–Te (3.19 Å) bonds per nm², for the two new faces together.", "The slab's two sides differ, so its energy and stress are their means, and any pair of numbers is in the order of the terminations.", "The slab is bare and stoichiometric. A learned potential (PET-OMat) chose its cut.", "The values leave out spin–orbit coupling.", "The remaining notes are on the crystal's structure and ground state.", "Without spin–orbit coupling, a narrow gap in r²SCAN+rVV10 of a compound of Sb, Te, Hg or Tl can be too wide as well as too narrow.", "With spin–orbit coupling a gap in r²SCAN+rVV10 is usually too narrow, so it needn't be nearer the real one than the gap without."], "caution": "Some of these results are doubtful; see the notes after them.", "structure": {"cell": {"a": 4.007, "c": 10.456}, "sites": [["Ge", "1a", 0, 0, 0], ["Ge", "1b", "1/3", "2/3", 0.323], ["Ge", "1c", "2/3", "1/3", 0.6801], ["Te", "1a", 0, 0, 0.4702], ["Se", "1b", "1/3", "2/3", 0.8038], ["Se", "1c", "2/3", "1/3", 0.1246]], "relaxed_in": "r²SCAN+rVV10", "starting_structure": "a calculated one from the Open Quantum Materials Database", "slab": {"atoms": 12, "thickness_A": 20.9, "surface_cell": {"a": 4.01, "b": 4.01, "gamma": 120.0}}}, "values": {"mean_surface_energy_J_per_m2": null, "ionisation_energy_eV": null, "electron_affinity_eV": null}, "ground_state": {"method": "r²SCAN+rVV10", "program": "dft", "energy_above_hull_meV_per_atom": 55, "magnetic_order": "none"}, "notes_on_the_results": {"notes": ["As cut, the slab seems to have an electric field inside, from a polar cut or from charge that passes between its sides, and it wasn't relaxed. Another termination of this face needn't have one. Such a field tilts a slab's levels, and makes its energy depend on its thickness. So its figures are unreliable, and none is given as a value."], "on_the_method": {"known_error": "None applies, since it gives no value."}}, "run_times": {"this_property": ["The learned potential PET-OMat, first guess at the structure, which DFT may not use (6 atoms): 12 s on 4 vCPUs (Intel Xeon).", "The learned potential PET-OMat, screening and relaxations of candidate slabs, 6 runs (at most 128 atoms): from 22 s (1 face) to 2.7 min (13 faces) on 16 vCPUs, summing to 6.8 min.", "r²SCAN+rVV10 single point, 31 runs: from 8 s (6 atoms, 1,372 k-points) to 4.8 min (84 atoms, 35 k-points, cell with vacuum) on 16 vCPUs (AMD EPYC), summing to 42 min.", "r²SCAN+rVV10 single point, 4 runs: from 10 s (6 atoms, 196 k-points) to 18 s (6 atoms, 210 k-points) on 4 vCPUs (AMD EPYC), summing to 54 s.", "r²SCAN+rVV10 single point, 4 runs: from 31 s (12 atoms, 132 k-points) to 54 s (6 atoms, 255 k-points) on 4 vCPUs, summing to 2.8 min.", "r²SCAN+rVV10 relaxation in a fixed cell, 6 runs (cell with vacuum): from 53 s (36 atoms, 12 k-points, 6 steps) to 6.2 min (84 atoms, 9 k-points, 12 steps) on 16 vCPUs (AMD EPYC), summing to 16 min.", "r²SCAN+rVV10 single point with band energies, 3 runs (bands at 17 k-points, cell with vacuum): from 99 s (54 atoms, 15 k-points) to 5.7 min (84 atoms, 12 k-points) on 16 vCPUs (AMD EPYC), summing to 11 min.", "r²SCAN+rVV10 single point with band energies (6 atoms, 144 k-points, bands at 1 k-point): 7 s on 4 vCPUs (AMD EPYC).", "HSE06 single point with band energies, 2 runs (6 atoms, 144 k-points): 24 s (bands at 1 k-point) and 34 s (bands at 5 k-points) on 16 vCPUs (AMD EPYC).", "HSE06 single point, 3 runs (cell with vacuum): from 2.9 min (36 atoms, 6 k-points) to 3.4 min (60 atoms, 4 k-points) on 16 vCPUs (AMD EPYC), summing to 9.6 min.", "Together these used 23 vCPU-hours.", "These runs were for 11 cuts of its faces together."]}}